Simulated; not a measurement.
{"formula": "HfRh5Ga4", "space_group": "P4/mmm", "property": "relaxed structure and formation energy", "method": {"name": "r²SCAN", "program": "dft", "known_error": "On alloys and other crystals with few anions or none in our tests, it missed measured formation enthalpies by 0.05 eV per atom and volumes by 1.5% on average. Its competing phases and elements may have used any of our builds. Put on one zero, their energies agreed within 0.13 meV per atom in nine of ten, but about one magnetic run in fifty ended in another state."}, "notes": ["A learned potential took the relaxation's first steps, and DFT finished it. No distortion of lower symmetry was looked for, except any that an order of spins or orbitals brings, so the crystal may be unstable against one.", "The values with spin–orbit coupling rest on a further run, with no atom moved. All the others leave it out.", "The hull is built from a list of measured and predicted phases of these elements, in the same method. Most of those were relaxed by a learned potential and then loosely by DFT, which in a few left the potential's cell as it was.", "In our tests the cohesive energies of 22 transition metals missed by 0.4 eV per atom on average, and a compound carries its elements' errors in proportion.", "The states at the Fermi level are averaged over about 0.1 eV.", "A label such as Rh1 counts that element's sites, in the structure's order.", "The formation energy is relative to hcp Hf, fcc Rh and α-Ga.", "Our list of phases has no other structure of this formula, so none was compared."], "structure": {"cell": {"a": 2.987, "c": 15.937}, "sites": [["Hf", "1a", 0, 0, 0], ["Rh", "1d", 0.5, 0.5, 0.5], ["Rh", "2h", 0.5, 0.5, 0.1192], ["Rh", "2h", 0.5, 0.5, 0.3116], ["Ga", "2g", 0, 0, 0.2123], ["Ga", "2g", 0, 0, 0.4047]], "relaxed_in": "r²SCAN", "before_relaxation": {"source": "a calculated one from the Alexandria database", "space_group": "P4/mmm", "cell": {"a": 3.013, "c": 16.129}, "sites": [["Hf", "1a", 0, 0, 0], ["Rh", "1d", 0.5, 0.5, 0.5], ["Rh", "2h", 0.5, 0.5, 0.1176], ["Rh", "2h", 0.5, 0.5, 0.3109], ["Ga", "2g", 0, 0, 0.2115], ["Ga", "2g", 0, 0, 0.4044]]}}, "values": {"formation_energy_eV_per_atom": -0.778, "energy_above_hull_meV_per_atom": 51, "cohesive_energy_eV_per_atom": 5.27, "band_gap_eV": 0.0, "states_at_fermi_level_per_eV_per_atom": 0.28, "unenhanced_sommerfeld_coefficient_mJ_per_K2_per_mol_of_atoms": 0.67, "density_g_per_cm3": 11.35, "volume_Å3_per_atom": 14.22, "magnetic_order": "none", "formation_energy_with_spin_orbit_eV_per_atom": -0.776, "band_gap_with_spin_orbit_eV": 0.0, "states_at_fermi_level_with_spin_orbit_per_eV_per_atom": 0.28, "dimensions_of_bonding": 3, "is_polar": false, "nearest_neighbours_Å": {"Rh–Ga": 2.58, "Hf–Rh": 2.84}, "neighbours": {"Hf": "8 Rh at 2.84 Å and 4 Hf at 2.99 Å", "Rh1": "8 Ga at 2.60 Å and 6 Rh (4 at 2.99 and 2 at 3.00 Å)", "Rh2": "4 Ga at 2.58 Å, 4 Hf at 2.84 Å and 5 Rh (4 at 2.99 and 1 at 3.07 Å)", "Rh3": "8 Ga (4 at 2.58 and 4 at 2.64 Å) and 6 Rh (4 at 2.99, 1 at 3.00 and 1 at 3.07 Å)", "Ga1": "8 Rh (4 at 2.58 and 4 at 2.64 Å) and 5 Ga (4 at 2.99 and 1 at 3.07 Å)", "Ga2": "8 Rh (4 at 2.58 and 4 at 2.60 Å) and 6 Ga (4 at 2.99, 1 at 3.04 and 1 at 3.07 Å)"}, "shortest_distances_of_other_pairs_Å": {"Hf–Ga": 3.38}, "lowest_mixture_of_other_formulas": [{"formula": "RhGa", "space_group": "Pm-3m", "share_of_atoms": 0.6, "formation_energy_eV_per_atom": -0.727, "structure_is_from": "the Materials Project"}, {"formula": "Rh2HfGa", "space_group": "I4/mmm", "share_of_atoms": 0.4, "formation_energy_eV_per_atom": -0.979, "structure_is_from": "OQMD"}], "energy_above_that_mixture_meV_per_atom": 51}, "notes_on_the_results": {"notes": ["No lower state came from starting with parallel or opposed spins."]}, "run_times": {"relaxation_and_ground_state": ["The learned potential PET-MAD, first guess at the structure, which DFT may not use (10 atoms): 8 s on 4 vCPUs (AMD EPYC).", "r²SCAN single point, 6 runs (10 atoms): from 8 s (288 k-points, light settings) to 24 s (288 k-points, spin-polarised, light settings) on 4 vCPUs (AMD EPYC), summing to 99 s.", "r²SCAN single point, 4 runs (20 atoms, 144 k-points, spin-polarised, light settings): 13 to 16 s each on 16 vCPUs (AMD EPYC), summing to 56 s.", "r²SCAN relaxation (10 atoms, 324 k-points, 4 steps): 8 s on 16 vCPUs (AMD EPYC).", "r²SCAN single point with band energies (10 atoms, 324 k-points, bands at 169 k-points): 11 s on 16 vCPUs (AMD EPYC).", "r²SCAN single point with density of states (10 atoms, 162 k-points, 1,296-point k-mesh for the density of states): 21 s on 4 vCPUs (AMD EPYC).", "r²SCAN+SOC single point with density of states (10 atoms, 162 k-points, 1,296-point k-mesh for the density of states): 25 s on 16 vCPUs (AMD EPYC).", "Together these used 35 vCPU-minutes."]}}